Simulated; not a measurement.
{"formula": "Ag3MnSc3S8", "space_group": "R-3m", "property": "Bader charges", "method": {"name": "r²SCAN, with Bader's analysis of the density", "program": "our DFT code", "known_error": "In our tests on over 100 crystals, our DFT code's and VASP's mean charges of an element differed by 0.01 e in the median, and by about 0.3 e at most, in perchlorates, where our DFT code's match a calculation with all the electrons."}, "notes": ["Sites are numbered by element in the order of the structure's list, and are given only where an element's atoms differ by 0.05 e or more.", "A Bader charge is not an oxidation state: in a salt it's usually smaller, and in an alloy it also counts how the atoms share the space.", "Our own script averages the atoms' charges, and gives any maximum of the density on a bond between two like atoms of a non-metal or metalloid to those atoms.", "The remaining notes are on the crystal's structure and ground state.", "r²SCAN can choose the wrong magnetic order, or give one to a crystal that really has none."], "caution": "The crystal's structure or ground state is in some doubt; see the notes after the results.", "structure": {"cell": {"a": 7.359, "c": 19.335}, "sites": [["Ag", "9d", 0.5, 0, 0.5], ["Mn", "3a", 0, 0, 0], ["Sc", "9e", 0.5, 0, 0], ["S", "6c", 0, 0, 0.2596], ["S", "18h", 0.1547, 0.8453, 0.071]], "relaxed_in": "r²SCAN", "starting_structure": "a calculated one from the Alexandria database"}, "values": {"mean_charges_e": {"Ag": 0.54, "Mn": 1.38, "Sc": 1.87, "S": -1.08}, "charges_of_unlike_sites_e": {"S1": -1.2, "S2": -1.03}, "mean_basin_volumes_Å3": {"Ag": 18.8, "Mn": 9.4, "Sc": 10.1, "S": 25.5}}, "ground_state": {"method": "r²SCAN", "program": "our DFT code", "energy_above_hull_meV_per_atom": 54, "magnetic_order": "antiferromagnetic"}, "notes_on_the_results": {"notes": ["The remaining notes are on the crystal's structure and ground state.", "Without a U, the gap in r²SCAN of a compound with moments on an open d shell can be several times too narrow."]}, "run_times": {"this_property": ["Our DFT code, r²SCAN single point with Bader charges (30 atoms, 64 k-points, spin-polarised): 35 s on 16 vCPUs (AMD EPYC)."]}}